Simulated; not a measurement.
{"formula": "KHC2O4", "space_group": "P2_1/c", "property": "lattice thermal conductivity", "of": {"temperature_K": 300}, "method": {"name": "the phonons' Boltzmann equation with three-phonon, four-phonon and isotope scattering, and wave-like tunnelling between branches, on forces from r²SCAN+rVV10", "program": "The DFT code, phono3py 4.13 and FourPhonon 1.3, with our own scripts for the force constants", "known_error": "In our tests near 300 K, some in PBEsol, crystals that were too anharmonic for this method or had imaginary modes came out at 0.3 to 4 times the measured value."}, "notes": ["The crystal is taken as perfectly ordered, and any mixing of its elements on one kind of site, as in a solid solution, would usually lower the conductivity, and greatly if their masses differ widely.", "An element's sites are numbered in the order in which the structure lists them.", "Wavevectors q are in the reciprocal axes of the conventional cell.", "The remaining notes are on the crystal's structure and ground state.", "The gap in r²SCAN+rVV10 is typically 20 to 30% too narrow, by our tests."], "caution": "Some of these results are doubtful; see the notes after them.", "structure": {"cell": {"a": 4.243, "b": 12.938, "c": 7.086, "beta": 98.37}, "sites": [["K", "4e", 0.2145, 0.0666, 0.2623], ["H", "4e", 0.1411, 0.7243, 0.9818], ["C", "4e", 0.3052, 0.155, 0.7189], ["C", "4e", 0.4125, 0.6748, 0.6198], ["O", "4e", 0.1359, 0.2326, 0.6657], ["O", "4e", 0.2709, 0.6025, 0.5348], ["O", "4e", 0.2713, 0.0652, 0.6572], ["O", "4e", 0.3437, 0.7277, 0.0864]], "relaxed_in": "r²SCAN+rVV10", "starting_structure": "a calculated one from the Materials Project"}, "values": {"conductivity_W_per_m_K": null}, "ground_state": {"method": "r²SCAN+rVV10", "program": "dft", "energy_above_hull_meV_per_atom": 82, "magnetic_order": "none"}, "notes_on_the_results": {"notes": ["The conductivity isn't settled, since the calculation gives its phonons a mean width of 25.7% of their frequencies, counting none as over 100%, which is too wide for the method, whose limit is 8%. That width may be the method's error, since the crystal has stiff bonds, with phonons up to 2384 cm⁻¹, and where such bonds swing, as in a molecular ion, this method can overstate four-phonon scattering. Without four-phonon scattering, whose calculated rates are unsure once they are so high, the mean width would be 4.5%. The fitted force constants give no imaginary phonon.", "The solution itself came to 1.08 W/(m K), as a mean over directions. That and the figures below may be far off, and count as no values. In our tests, crystals that were too anharmonic mostly came out at 0.4 to 0.9 times their measured conductivities, but CuI at 4 times. The force constants were fitted to the forces in 70 randomly displaced supercells, with Born charges found by perturbation theory with r²SCAN.", "By direction, the solution came to 1.29 W/(m K) along a, 0.80 along b and 0.90 along c, and its principal values are 0.38, 0.80 and 2.04. The lowest lies 34° from c.", "The heat capacity is 1.94 MJ/(m³ K). In displacements as large as classical thermal motion's, the cubic forces are 14% of the harmonic ones. The strongest bonds set that figure, which says little of a loosely held atom. Over all the modes, most of which carry little heat, the phonons' widths are on average 25.7% of their frequencies, and would be 4.5% without four-phonon scattering. Four-phonon collisions make 45% of the scattering of those that carry the heat.", "Half of the heat is carried by phonons below 227 cm⁻¹, and nine tenths below 735, in a spectrum that reaches 2384 and whose widest gap runs from 1758 to 2195. Half is carried by free paths of over 1.4 nm, in modes that hold 4.6% of the heat capacity. Half is carried by phonons that are faster than 2.7 km/s, and half by those that live longer than 0.30 ps. These medians follow whichever modes still carry the heat, so more scattering can raise them. Those figures are of the mean over directions. In the worst one, half of the heat is carried by modes that hold 1.2% of the heat capacity, and the carriers' velocities have a median component that way of 1.3 km/s, and their lifetimes a median of 0.49 ps. In the best, those are 3.1%, 3.3 km/s and 0.29 ps.", "By frequency, in steps of 100 cm⁻¹ from zero, the shares of the heat are 29, 11, 32, 12, 2, 1, 0 and 11%, with 2% above 800. By branch, counted from the lowest at each wavevector, the first 6 carry 7, 7, 4, 4, 2 and 1%, and the other 90 together 75%.", "These are the 8 modes with the largest shares of the heat on this mesh of 135 wavevectors, each with its number of equivalent wavevectors, its frequency, speed and lifetime, and their joint share: branch 2 at q = (0, 0, 1/5), ×2, 21 cm⁻¹, 2.7 km/s, 4.6 ps, 2.4%; branch 2 at q = (1/9, 0, 0), ×2, 23 cm⁻¹, 2.7 km/s, 3.2 ps, 1.5%; branch 1 at q = (1/9, 0, 0), ×2, 21 cm⁻¹, 2.8 km/s, 3.0 ps, 1.5%; branch 1 at q = (1/9, 0, −1/5), ×2, 16 cm⁻¹, 1.9 km/s, 4.2 ps, 0.9%; branch 3 at q = (1/9, 1/3, 0), ×4, 39 cm⁻¹, 2.9 km/s, 0.95 ps, 0.9%; branch 39 at q = (4/9, 1/3, −1/5), ×4, 228 cm⁻¹, 6.7 km/s, 0.27 ps, 0.9%; branch 39 at q = (1/3, 1/3, 0), ×4, 224 cm⁻¹, 6.7 km/s, 0.26 ps, 0.8%; branch 40 at q = (4/9, 1/3, −1/5), ×4, 230 cm⁻¹, 6.6 km/s, 0.26 ps, 0.8%. The modes nearest Γ also stand for the longer waves that the mesh misses, so their shares, and those of the lowest frequencies, depend on the mesh. The four-phonon rates are sampled at random, so the lifetime and share of a mode that is scattered mostly that way can be far off.", "It would be 74% higher without four-phonon scattering, the same with one isotope of each element, and 2% lower by relaxation times, which treat every collision as resisting the flow. Tunnelling between modes gives 57% of it, or 0.61 W/(m K), which is left out of the shares of the heat above. Our own correction for the longest sound waves, which phono3py's mesh samples poorly, gives 3% of the conductivity. In grains of 100 nm, whose walls scatter every phonon, it is 1.07 W/(m K), or 99% as much. That includes 0.61 W/(m K) of tunnelling, which was calculated again with the walls' scattering added to the modes' widths. Of the heat in those grains, tunnelling aside, half is carried below 228 cm⁻¹ and nine tenths below 735, and the lowest three branches carry 18%. With tunnelling, the conductivity within such a grain is 1.27 W/(m K) along a, 0.80 along b and 0.89 along c. Tunnelling isn't calculated again for the mean values without four-phonon scattering and with one isotope of each element, but is held at 0.61 W/(m K).", "By the fitted force constants, the lowest optical mode at Γ is 41 cm⁻¹, with 49% of its kinetic energy on K and 41% on O (21% on O2 and 19% on O3); and the lowest mode of the waves that double the cell, at q = (0, 1/2, 0), is 22 cm⁻¹, with 50% of its kinetic energy on O (13% on O2 and 13% on O3), 31% on K and 17% on C. Under 40 cm⁻¹ the fit can be off by tens of cm⁻¹, and can hide a weak instability. A mode can be low because its atoms are heavy, so these shares needn't show which atom is held most loosely.", "At 300 K its phonons are strongly damped. Heat then also shifts their frequencies, which is left out, and can change the value by a third or more. The widths and the four-phonon share may be too high, and the conductivity too low, since the crystal has stiff bonds, with phonons up to 2384 cm⁻¹, and where such bonds swing, as in a molecular ion, this method can overstate four-phonon scattering. Hydrogen's zero-point motion is large, and its effect on the force constants is left out. In our test, r²SCAN gave LiH 1.5 times its measured conductivity, and NaH 3 times a pressed pellet's.", "In its harmonic spectrum, by frozen waves, a mode at Γ or on the zone's boundary is too soft, beside the calculation's noise, to be sure of its frequency or that it's real."]}, "run_times": {"this_property": ["Drawing of randomly displaced supercells: 4 s on 4 vCPUs (AMD EPYC).", "r²SCAN+rVV10 single point, 74 runs: from 5 s (96 atoms, 2 k-points) to 27 s (160 atoms, 6 k-points) on 16 vCPUs, summing to 14 min.", "r²SCAN DFPT permittivity and Born charges with their ground state (32 atoms, 36 k-points, further k-points of its own for the field's response): 20 s on 16 vCPUs (AMD EPYC).", "phono3py and FourPhonon, phonon Boltzmann transport with three-phonon scattering and randomly sampled four-phonon processes, after a fit of force constants to given forces (32 atoms, 135 three-phonon q-points): 12 min on 16 vCPUs (AMD EPYC).", "Together these used 7.0 vCPU-hours."]}}